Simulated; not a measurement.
{"formula": "Sn7GeO16", "space_group": "Immm", "property": "Bader charges", "method": {"name": "r²SCAN, with Bader's analysis of the density", "program": "our DFT code", "known_error": "In our tests on over 100 crystals, our DFT code's and VASP's mean charges of an element differed by 0.01 e in the median, and by about 0.3 e at most, in perchlorates, where our DFT code's match a calculation with all the electrons."}, "notes": ["A Bader charge is not an oxidation state: in a salt it's usually smaller, and in an alloy it also counts how the atoms share the space.", "Our own script averages the atoms' charges, and gives any maximum of the density on a bond between two like atoms of a non-metal or metalloid to those atoms.", "The values leave out spin–orbit coupling.", "The remaining notes are on the crystal's structure and ground state.", "The gap of an oxide of Zn, Cd, In or tetravalent Sn in r²SCAN is often half the real one."], "values": {"mean_charges_e": {"Sn": 2.63, "Ge": 2.54, "O": -1.31}, "mean_basin_volumes_Å3": {"Sn": 9.8, "Ge": 6.5, "O": 12.9}}, "structure": {"cell": {"a": 6.671, "b": 6.682, "c": 12.634}, "sites": [["Sn", "2a", 0, 0, 0], ["Sn", "4i", 0, 0, 0.2544], ["Sn", "4j", 0.5, 0, 0.1233], ["Sn", "4j", 0.5, 0, 0.3765], ["Ge", "2c", 0.5, 0.5, 0], ["O", "4e", 0.3035, 0, 0], ["O", "4f", 0.2051, 0.5, 0], ["O", "8l", 0, 0.1872, 0.3849], ["O", "8l", 0, 0.1944, 0.1268], ["O", "8m", 0.3064, 0, 0.2491]], "relaxed_in": "r²SCAN", "starting_structure": "an ordered model of a disordered alloy, made by putting other elements into a structure from the Materials Project or the Crystallography Open Database and relaxing it with the learned potential PET-OMat"}, "ground_state": {"method": "r²SCAN", "program": "our DFT code", "energy_above_hull_meV_per_atom": 20, "magnetic_order": "none"}, "run_times": {"this_property": ["Our DFT code, r²SCAN single point with Bader charges (24 atoms, 128 k-points): 30 s on 4 vCPUs (AMD EPYC)."]}}